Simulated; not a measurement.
{"property": "capture of carriers at a defect's level", "host": "β-Si₃N₄", "formula": "Si3N4", "space_group": "P6_3/m", "defect": "B on a site of Si next to C on a site of Si", "symbol": "B_Si–C_Si", "level": "(-2/-3)", "series": ["Capture at the levels of B_Si–C_Si in β-Si₃N₄", "Capture at the (-2/-3) level of B_Si in β-Si₃N₄, alone and with a neighbouring defect", "Capture at the (-2/-3) level of C_Si in β-Si₃N₄, alone and with a neighbouring defect"], "method": "Every value is calculated by DFT, and not measured, in our plane-wave PAW DFT code. Each is under its method's name: the screened hybrid HSE06; DD-r²SCAN, which is r²SCAN with a share of 1/ε∞ = 0.248 of unscreened exact exchange; the middle-range hybrid HISS; or plain r²SCAN, whose gap is too narrow. The cell has 168 sites, on r²SCAN's lattice, with one mean-value k-point and smooth cutoffs centred on 480 eV (HSE06 and HISS) and 510 eV (DD-r²SCAN and r²SCAN). Each charge's start came from a search of many sites, shapes and spins in r²SCAN and HSE06, on an earlier build. HSE06 relaxed those starts. To find two states that a downhill path joins, one charge's structure is then given the other charge and relaxed. Each method relaxed both states at those spins, and followed each along the line through the minima, with closed shells kept unpolarised. Lower electronic states were searched for at both minima's structures, and not at the other points. The points take a looser SCF tolerance than the default, which moved a test's energy by under 0.2 meV. Where the carrier leaves its orbital on the defect, the difference of the two curves is extended as a straight line. Levels have Kumagai and Oba's correction (Phys. Rev. B 89, 195205), and count from that method's own band edges. The ions beyond the cell are added, as a second vibration that a point charge displaces, to the relaxation energies, Huang–Rhys factors, light, barriers and cross-sections. Cross-sections follow Alkauskas, Yan and Van de Walle (Phys. Rev. B 90, 075202), on each method's anharmonic curves. All take HSE06's electron–phonon coupling with the bands within 26 meV of the edge, uncorrected for the cell's charge, and a point charge's Sommerfeld factor at HSE06's harmonic mean mass. That analysis is by our own code. There is no spin–orbit coupling, dispersion term, vibrational entropy or narrowing of the gap by vibrations.", "lab_check": {"result": "This kind missed most of the marks that were set before it was compared with measurements. Only its levels passed. The figures are HSE06's, mostly for Si, Ge and GaN, and no gate oxide or silicon nitride was checked.", "levels": "Passed in HSE06 and DD-r²SCAN, and missed in the other two. 55 of 57 were found, and missed by 0.13 eV on average (10% of the gap), and by up to 0.67. DD-r²SCAN's missed by 0.13, HISS's by 0.18 and r²SCAN's by 0.28. Differences within a host missed by 0.14 eV, which is 90% of their mean size, though those over 0.2 eV had the right sign in 93% of pairs. The only three in oxides (Ga₂O₃ and ZnO) were all about 0.4 eV too shallow (34 to 71% of their depth). HSE06's gaps of GaN and AlN are 8% too narrow, and the other hybrids' 5 to 16% too wide. Oxides' gaps may be further off.", "relaxation_energies": "Missed. 20 were too large by 0.17 eV on average (53% of the measured mean), as an offset and not a factor, and the other hybrids' were larger still. In GaN about 0.07 eV of that comes from how the measured ones are defined. Changes within a host were good to 28%, and those over 0.1 eV had the right sign in 96% of pairs. Ten phonon energies were 37% too low, largely as they leave out the ions beyond the cell.", "light": "Missed. All 16 energies were too low, by 0.45 eV on average (17%; DD-r²SCAN's missed by 12% and HISS's by 11%) and by up to 1.3 in ZnO, though changes over 0.2 eV within a host all had the right sign. Ten widths in GaN were within 11% on average, but their order was unreliable.", "cross_sections": "Missed badly. 30 of 44 got a value. The 16 that release under three times their relaxation energy were off by a median factor of 10, and by up to 10⁵. The other 14 were off by a median factor of about 6,000, and by up to 10¹⁰ or more, nearly all too low, as were all 7 at attractive centres.", "barriers": "Missed. The cross-sections' own had a value for only 11, which missed by 0.02 eV on average, or as much as their size. Of the 16 classical barriers on the curves, 8 were under 0.1 eV, and the rest were 0.12 to 2.3 eV. So a high barrier or a small cross-section here doesn't show that the real capture is slow."}, "known_error": "A random sample, of 69 levels of 25 defects, was repeated in HSE06 in a cell about twice as large, at one k-point. In gaps over 2 eV the levels moved by 0.3% of the gap on average, the relaxation energies by 1.5% of their mean and the barriers by 5% of theirs. In narrower gaps those were 1.3%, 7% and 27%, the last mostly in a few cases. Cross-sections typically moved under twofold, but at worst by over 10⁵ (in Ge). By the later, fuller set of those repeats, about one in nine distances between the minima, and one in seven Huang–Rhys factors, moved by 10% or more. Searching 26 crossings in all coordinates changed their barriers by about 20% of their mean, and lowered 5 by over 0.1 eV. In a small cell, VASP's HSE06 repeated 172 sums of the two relaxation energies to 0.3% of their mean in the wider gaps, and to 0.5% in the narrower. In one more it ended in another electronic state, and was 55% higher. A barrier that rests on an extended curve is rough. Searching 61 defects again, with three times the random moves, found a lower state at 7 of their 183 stable charges (4%).", "definitions": "Q is the mass-weighted distance along the straight line from the higher charge's minimum (x = 0) to the lower's (x = 1). A charge's relaxation energy is its energy at the other's structure above its own minimum. Its phonon energy is from the cell's curvature along Q about that minimum, and its Huang–Rhys factor counts the phonons in its relaxation. A barrier on the curves is the least classical energy at which the two states meet, with the carrier at its band's edge. Tunnelling or a crossing off the line can make a real activation energy far lower, and a repulsive centre's field adds to it. Marcus's is (released − λ)²/4λ, for the mean relaxation energy λ, where the two are within twofold. A capture is inverted if it releases more than the final charge's relaxation energy. Light's energies are vertical ones, between the level and that band's edge. They're given where they lie in the gap and both charges keep the carrier on the defect, and don't show that it glows. A width is at half height, for a Gaussian. It takes one vibration along the line for all those in the cell, and so is narrower than they would give wherever soft and stiff ones both take part. A cross-section is for direct capture by many phonons alone, into one final structure, and is the coefficient over √(3kT/m), with the density-of-states mass. It leaves out capture through excited or hydrogen-like states, other vibrations, Auger capture and light, so a real one can be far larger. The carrier is taken to be in its band, though many oxides trap holes by themselves. A host's atom between the sites, with an empty site beside it, has sometimes just swung aside by about 1 Å, with its bonds whole. A small v is a vacancy.", "notes_with_values_in_HSE06_unless_they_name_another_method": ["Some of these results are doubtful; see the notes after them."], "band_gap_eV": {"HSE06": 5.77, "DD-r²SCAN": 6.95, "HISS": 6.62, "r²SCAN": 4.99}, "level_above_valence_band_eV": {"HSE06": 4.77, "DD-r²SCAN": 5.35, "HISS": 5.26, "r²SCAN": 4.23}, "distance_between_the_minima_u½Å": {"HSE06": 3.51, "DD-r²SCAN": 3.53, "HISS": 3.56, "r²SCAN": 3.48}, "longest_move_of_an_atom_Å": {"HSE06": 0.76, "DD-r²SCAN": 0.76, "HISS": 0.77, "r²SCAN": 0.75}, "part_of_each_relaxation_energy_from_ions_beyond_the_cell_eV": 0.21, "states": [{"charge": -2, "net_spin_μB": 1, "structure_in_HSE06": "One B lies on a 4-fold site of Si, with 4 N at 1.59 to 1.63 Å. One C lies 0.53 Å from a 4-fold site of Si, with 3 N at 1.44 to 1.47 Å. Those two atoms are 2.48 Å apart.", "relaxation_energy_eV": {"HSE06": 2.63, "DD-r²SCAN": 2.76, "HISS": 2.82, "r²SCAN": 2.55}, "phonon_energy_meV": {"HSE06": 81, "DD-r²SCAN": 80, "HISS": 82, "r²SCAN": 79}, "Huang_Rhys_factor": {"HSE06": 32.0, "DD-r²SCAN": 33.0, "HISS": 33.0, "r²SCAN": 31.0}}, {"charge": -3, "net_spin_μB": 0, "structure_in_HSE06": "One B lies 0.79 Å from a 4-fold site of Si, with 3 N at 1.52 to 1.58 Å and 1 C at 1.58 Å. One C lies 0.86 Å from a 4-fold site of Si, with 3 N at 1.45 to 1.52 Å and 1 B at 1.58 Å. Those two atoms are 1.58 Å apart.", "relaxation_energy_eV": {"HSE06": 1.83, "DD-r²SCAN": 2.08, "HISS": 2.12, "r²SCAN": 1.75}, "phonon_energy_meV": {"HSE06": 89, "DD-r²SCAN": 93, "HISS": 93, "r²SCAN": 90}, "Huang_Rhys_factor": {"HSE06": 20.0, "DD-r²SCAN": 22.0, "HISS": 22.0, "r²SCAN": 19.0}}], "electron_capture": {"reaction": "B_Si–C_Si(-2) + e⁻ → B_Si–C_Si(-3)", "centre": "repulsive", "energy_released_eV": {"HSE06": 0.99, "DD-r²SCAN": 1.6, "HISS": 1.36, "r²SCAN": 0.76}, "Marcus's_barrier_eV": {"HSE06": 0.17, "DD-r²SCAN": 0.07, "HISS": 0.12, "r²SCAN": 0.22}, "absorbed_light_that_frees_the_carrier_eV": {"HSE06": 3.62, "DD-r²SCAN": 4.36, "HISS": 4.18, "r²SCAN": 3.31}, "doubts_on_the_cross_section": "A point charge overstates the repulsion of so heavy or weakly screened a carrier.", "direct_multiphonon_cross_section_at_300_K_cm²": {"HSE06": "under 1e-24", "DD-r²SCAN": 1.4e-21, "HISS": "under 1e-24", "r²SCAN": "under 1e-24"}, "in_HSE06": {"coupling_eV_per_u½Å": 0.06, "coupling_taken_at": "B_Si–C_Si(-3)", "Sommerfeld_factor_at_300_K": 1.1e-05}}, "hole_capture": {"reaction": "B_Si–C_Si(-3) + h⁺ → B_Si–C_Si(-2)", "centre": "attractive", "energy_released_eV": {"HSE06": 4.77, "DD-r²SCAN": 5.35, "HISS": 5.26, "r²SCAN": 4.23}, "barrier_rests_on_an_extended_curve_in": "HSE06, HISS and r²SCAN", "barrier_on_the_curves_eV": {"HSE06": "1.6 to over 2.5, by where the extension begins", "DD-r²SCAN": "not found, as too few points count"}, "Marcus's_barrier_eV": {"HSE06": 0.73, "DD-r²SCAN": 0.89, "HISS": 0.79, "r²SCAN": 0.5}, "emitted_light_eV": {"HSE06": 2.15, "DD-r²SCAN": 2.59, "HISS": 2.44, "r²SCAN": 1.68}, "its_width_at_0_K_eV": {"HSE06": 0.66, "DD-r²SCAN": 0.7, "HISS": 0.72, "r²SCAN": 0.61}, "doubts_on_the_cross_section": "An attractive centre often captures much faster through its hydrogen-like states.", "direct_multiphonon_cross_section_at_300_K_cm²": {"HISS": 5e-21, "r²SCAN": 2.9e-18}, "in_HSE06": {"coupling_eV_per_u½Å": 0.021, "coupling_taken_at": "B_Si–C_Si(-2)", "Sommerfeld_factor_at_300_K": 62.0}}, "agreement_between_methods": {"the_level_lies": {"in the gap's upper half": "HSE06, DD-r²SCAN, HISS and r²SCAN"}, "the_lower_barrier_on_the_curves_is": {"the electron's": "HISS and r²SCAN"}, "the_electron's_capture_is": {"not inverted": "HSE06, DD-r²SCAN, HISS and r²SCAN"}, "the_hole's_capture_is": {"inverted": "HSE06, DD-r²SCAN, HISS and r²SCAN"}, "range_of_λ_among_the_hybrids_as_percent_of_its_mean": 10}, "atoms_in_HSE06": {"orbital_that_takes_the_carrier": "By Löwdin's projections at x = 0.43 and one k-point, which can make like atoms differ, it has 50% on C1 (mostly p) and 10% on B1 (mostly p), and 2% on the half of the atoms that is furthest from the defect.", "bonds_and_near_distances_that_change_most_Å_from_-2_to_-3": ["N6–B1 1.627 → 2.683", "B1–C1 2.482 → 1.582", "N6–Si1 1.721 → 1.617", "Si3–N6 1.716 → 1.621", "N1–B1 1.594 → 1.525", "Si2–N1 1.768 → 1.719"], "columns": "atom | place at x = 0, in Å from the defect's middle | move to x = 1, in Å | moments at x = 0 and 1, in μB | Bader charges likewise", "nearest_atoms": ["B1 | -0.09 0.04 -1.24 | 0.35 -0.18 0.64 | 0.03 0.00 | 2.25 2.15", "C1 | 0.09 -0.04 1.24 | 0.19 -0.12 -0.25 | 0.54 0.00 | 1.06 0.46", "N1 | -0.76 0.41 0.16 | -0.04 0.09 0.12 | 0.05 0.00 | -1.84 -1.84", "N2 | 1.32 0.65 1.56 | 0.04 -0.01 0.07 | 0.07 0.00 | -1.94 -1.95", "N3 | 0.08 -1.47 1.58 | 0.00 -0.06 0.03 | 0.06 0.00 | -1.96 -1.97", "N4 | 1.36 0.70 -1.27 | 0.07 -0.02 0.09 | 0.00 0.00 | -2.33 -2.34", "N5 | 0.07 -1.55 -1.27 | 0.01 -0.04 0.09 | 0.00 0.00 | -2.33 -2.34", "N6 | -0.90 0.50 -2.57 | -0.09 0.18 -0.24 | 0.01 0.00 | -2.33 -2.31", "Si1 | -0.14 0.09 -4.05 | -0.04 0.04 -0.04 | 0.00 0.00 | 3.18 3.19", "Si2 | -2.38 1.11 0.29 | -0.02 0.03 -0.01 | 0.02 0.00 | 3.15 3.16", "Si3 | -2.48 1.18 -2.61 | -0.04 0.04 -0.07 | 0.00 0.00 | 3.17 3.18"]}, "curves_in_HSE06": {"columns": "x | Q in u½Å | the cell's energy in eV above its own minimum, of B_Si–C_Si(-2) | of B_Si–C_Si(-3). Brackets mark a point that the curve leaves out, as one charge's electrons are changing their state there or before it, and a dash one that wasn't obtained.", "points": ["-0.39 | -1.36 | 2.674 | 4.443", "-0.31 | -1.09 | 1.458 | 3.225", "-0.22 | -0.78 | 0.635 | 2.388", "-0.15 | -0.54 | 0.267 | 1.997", "0.00 | 0.00 | 0.000 | 1.622", "0.14 | 0.50 | 0.138 | 1.551", "0.29 | 1.00 | 0.433 | 1.488", "0.43 | 1.51 | 0.762 | 1.302", "0.57 | 2.01 | 1.074 | 0.973", "0.71 | 2.51 | 1.394 | 0.560", "0.86 | 3.01 | 1.807 | 0.178", "1.00 | 3.51 | 2.420 | 0.000", "1.13 | 3.99 | (3.272) | 0.246", "1.20 | 4.23 | (3.838) | 0.631", "1.29 | 4.53 | – | 1.442", "1.37 | 4.81 | – | 2.653"]}, "host_crystal": {"primitive_cell_Å": ["0.0000 0.0000 -2.9061", "3.8027 -6.5865 0.0000", "-7.6055 0.0000 0.0000"], "supercell_matrix": [[0, 2, 1], [0, 1, -1], [-4, -1, 0]], "nearest_image_Å": 13.2, "means_over_directions_in_r²SCAN": {"optical_permittivity": 4.02, "static_permittivity": 7.75, "mean_longitudinal_optical_phonon_meV": 130}, "masses_of_one_band_and_valley_in_HSE06": {"electron": {"density_of_states": 0.71, "harmonic_mean": 0.47}, "hole": {"density_of_states": 1.0, "harmonic_mean": 0.96}}}, "notes_on_the_results": {"notes_with_values_in_HSE06_unless_they_name_another_method": ["In the search for starts this pair at -2 and -3 lay above its separated parts at every Fermi level, so there it isn't bound, and would last only while they can't move.", "In HSE06 the range of the hole's barrier includes an extension from a point at which two orbitals seem to mix, which tends to be too high.", "In HSE06, DD-r²SCAN, HISS and r²SCAN an atom moves by over 0.6 Å, so one straight vibration describes the change only roughly."]}, "run_times": ["HSE06 relaxation and search for lower electronic states in our DFT code, 3 runs (168 atoms): 17 to 24 s each on one H100.", "HSE06 in our DFT code: both charges' relaxations, the points of both curves, and the searches for lower electronic states (168 atoms): 156 s on one H100.", "HSE06 relaxation of the perfect supercell, and band edges in the primitive cell, in our DFT code (168 atoms): 27 s on one H200.", "HSE06 electron–phonon couplings with the band edges in our DFT code (168 atoms): 106 s on one H100.", "DD-r²SCAN in our DFT code: both charges' relaxations, the points of both curves, and the searches for lower electronic states (168 atoms): 170 s on one H100.", "DD-r²SCAN relaxation of the perfect supercell, and band edges in the primitive cell, in our DFT code (168 atoms): 17 s on one H200.", "HISS in our DFT code: both charges' relaxations, the points of both curves, and the searches for lower electronic states (168 atoms): 217 s on one H100.", "HISS relaxation of the perfect supercell, and band edges in the primitive cell, in our DFT code (168 atoms): 37 s on one H200.", "r²SCAN in our DFT code: both charges' relaxations, the points of both curves, and the searches for lower electronic states (168 atoms): 620 s on 32 vCPUs (AMD EPYC 9755).", "r²SCAN relaxation of the perfect supercell, and band edges in the primitive cell, in our DFT code (168 atoms): 12 s on 32 vCPUs (AMD EPYC)."]}